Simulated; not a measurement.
{"formula": "Ti8PdSi2Sb4", "space_group": "I-42m", "property": "magnetic ground state among collinear orders", "method": {"name": "r²SCAN", "program": "dft", "known_error": "On metals with no moment on V to Ni or in an f shell in our tests, it told rightly whether a magnet has a net moment or is an antiferromagnet in 4 of 7, gave moments to 7 of 18 that have no magnetic order, and made weak magnets' moments several times too large. Its competing phases and elements may have used any of our builds. Put on one zero, their energies agreed within 0.13 meV per atom in nine of ten, but about one magnetic run in fifty ended in another state."}, "notes": ["The moments are spins alone, and a site's is that within a sphere whose radius is about 0.4 of its atom's shortest bond.", "The values with spin–orbit coupling rest on a further run, with no atom moved and the spins started along c. All the others leave it out."], "caution": "Some of these results are doubtful; see the notes after them.", "structure": {"cell": {"a": 10.317, "c": 4.99}, "sites": [["Ti", "16j", 0.079, 0.294, 0.245], ["Pd", "2a", 0, 0, 0], ["Si", "4c", 0, 0.5, 0], ["Sb", "8i", 0.1521, 0.1521, 0.72]], "relaxed_in": "r²SCAN", "starting_structure": "a calculated one, made by putting other elements into a structure from the Materials Project or the Crystallography Open Database and relaxing it with the learned potential PET-OMat"}, "values": {"magnetic_order": "antiferromagnetic", "kind_of_order_is_decided_in_this_method": false, "net_moment_μB_per_formula_unit": 0.0, "site_moments_μB": {"Ti": [0.29, -0.29]}, "with_spin_orbit": {"sizes_of_spin_moments_μB": {"Ti": 0.3}}, "without_it_on_the_same_k_points": {"sizes_of_spin_moments_μB": {"Ti": 0.3}}, "list_of_orders": [{"order": "the ground state's order (spins opposed in all of the Ti–Ti pairs at 3.11 Å, none at 3.14 Å and all at 4.42 Å)", "energy_meV_per_magnetic_atom": -4.6}, {"order": "spins opposed in half of the Ti–Ti pairs at 3.11 Å, half at 3.14 Å and all at 4.42 Å", "energy_meV_per_magnetic_atom": -2.9}, {"order": "spins opposed in none of the Ti–Ti pairs at 3.11 Å, all at 3.14 Å and all at 4.42 Å (0.2 μB on Ti)", "energy_meV_per_magnetic_atom": -1.7}, {"order": "spins opposed in all of the Ti–Ti pairs at 4.42 Å (0.2 μB on only half of the Ti)", "energy_meV_per_magnetic_atom": -1.4}, {"order": "parallel spins", "energy_meV_per_magnetic_atom": 0}]}, "ground_state": {"method": "r²SCAN", "program": "dft", "energy_above_hull_meV_per_atom": 0}, "notes_on_the_results": {"notes": ["By their coarse meshes of k-points, the list's energies can be several meV off.", "The magnetic order is undecided, since the lowest states are too close to rank with confidence. One of them has a net moment of 1.6 μB per formula unit, and the values are for another. Spins are parallel out to 3.02 Å, and opposed in all of the Ti–Ti pairs at 3.11 Å and in none at 3.14 Å. DFT often gives a metal weak moments that the real one lacks, so this one's may not be real.", "This is the lowest state found from 32 collinear starts. The list's distances and energies, per Ti, are from rougher runs with fewer k-points, on the structure relaxed from parallel spins. With the full k-points, and relaxed only where that promised a gain, this state lies 4.4 meV per Ti below the state without moments. Relaxing this order promised next to no gain, so its structure is the one to which the parallel start relaxed. The list leaves out further states, from −0.2 up."]}}